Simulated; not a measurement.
{"formula": "YNbCo4B4", "space_group": "P4/mmm", "property": "electric field gradients and quadrupole couplings", "method": {"name": "r²SCAN", "program": "dft", "known_error": "In our tests on 74 crystals, 83 quadrupole couplings of various elements lay typically 10% from the measured ones, and within 25% four times in five, though small ones can be far off."}, "notes": ["The gradients are for atoms at rest. Vzz is the tensor's principal value of largest size. A coupling is the size of eQVzz/h, for the isotope's tabulated quadrupole moment Q (Stone, IAEA, INDC(NDS)-0833, 2021). A site's number counts its element's sites in the structure's order.", "The remaining notes are on the crystal's structure and ground state.", "r²SCAN puts the magnetic metals Cr, Fe and Co too low in energy beside many of their compounds, so one that has been made can seem unstable, most of all where that element is among its competing phases."], "caution": "Some of these results are doubtful; see the notes after them.", "values": {"sites": {"Y": {"Vzz_1e21_V_per_m2": -7.89, "asymmetry": 0.0}, "Nb": {"Vzz_1e21_V_per_m2": -8.24, "asymmetry": 0.0, "isotope": "93Nb", "quadrupole_coupling_size_MHz": 63.7, "highest_NQR_line_MHz": 10.6}, "Co": {"Vzz_1e21_V_per_m2": 1.02, "asymmetry": 0.88, "isotope": "59Co", "quadrupole_coupling_size_MHz": 10.4, "highest_NQR_line_MHz": 2.04}, "B1": {"Vzz_1e21_V_per_m2": -0.06, "asymmetry": 0.0, "Vzz_axis": "along c (towards a neighbouring B)", "isotope": "11B", "quadrupole_coupling_size_MHz": 0.057, "highest_NQR_line_MHz": 0.029}, "B2": {"Vzz_1e21_V_per_m2": 1.16, "asymmetry": 0.0, "Vzz_axis": "along c", "isotope": "11B", "quadrupole_coupling_size_MHz": 1.14, "highest_NQR_line_MHz": 0.569}}}, "structure": {"cell": {"a": 3.457, "c": 8.884}, "sites": [["Y", "1a", 0, 0, 0], ["Nb", "1d", 0.5, 0.5, 0.5], ["Co", "4i", 0, 0.5, 0.2686], ["B", "2g", 0, 0, 0.3943], ["B", "2h", 0.5, 0.5, 0.1617]], "relaxed_in": "r²SCAN", "starting_structure": "a calculated one, made by putting other elements into a structure from the Materials Project or the Crystallography Open Database and relaxing it with the learned potential PET-OMat"}, "ground_state": {"method": "r²SCAN", "program": "dft", "energy_above_hull_meV_per_atom": 42, "magnetic_order": "none"}, "notes_on_the_results": {"notes": ["By Löwdin's projections, B1's p orbital along the axis of Vzz holds 0.91 electrons, and the two across it 0.94 each on average; B2's p orbital along the axis of Vzz holds 0.81 electrons, and the two across it 0.96 each on average. These counts move charge from anions to cations, so they compare only between sites with like neighbours, and to about 0.03 electron. In our tests an imbalance of under 0.2 electron followed the gradient poorly.", "At Y, Nb and Co, a coarser mesh of k-points may change the gradient by up to a quarter, or by 0.04 × 10²¹ V/m² where it is small.", "Where the asymmetry is near 1, Vzz's sign and axis say little."]}, "run_times": {"this_property": ["r²SCAN single point with electric field gradients (10 atoms, 3,888 k-points): 17 s on 16 vCPUs (AMD EPYC).", "r²SCAN single point with electric field gradients (10 atoms, 1,620 k-points): 21 s on 4 vCPUs (AMD EPYC).", "r²SCAN single point (10 atoms, 784 k-points): 18 s on 4 vCPUs (AMD EPYC).", "Together these used 7.1 vCPU-minutes."]}}